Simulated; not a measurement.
{"formula": "Y8SiSe3S4", "space_group": "R-3m", "property": "band gap", "method": {"name": "HSE06, without phonons or spin–orbit coupling", "program": "dft", "known_error": "In our tests HSE06 closed several narrow gaps, of up to 0.3 eV, and an optical one of 0.75 eV. A zero can also be false where the real crystal has a lower symmetry."}, "notes": ["The calculation keeps the crystal's symmetry, so it could miss a gap that needs orbitals or charges to order, or atoms to pair."], "structure": {"cell": {"a": 8.013, "c": 19.603}, "sites": [["Y", "6c", 0, 0, 0.2426], ["Y", "18h", 0.1602, 0.8398, 0.0861], ["Si", "3a", 0, 0, 0], ["Se", "9e", 0.5, 0, 0], ["S", "3b", 0, 0, 0.5], ["S", "9d", 0.5, 0, 0.5]], "relaxed_in": "r²SCAN", "starting_structure": "a calculated one from the Alexandria database"}, "values": {"band_gap_eV": 0.0}, "ground_state": {"method": "r²SCAN", "program": "dft", "energy_above_hull_meV_per_atom": 11, "band_gap_eV": 0.0, "magnetic_order": "none"}, "run_times": {"this_property": ["HSE06 single point with band energies (16 atoms, 50 k-points, bands at 7 k-points): 46 s on 16 vCPUs (AMD EPYC)."]}}